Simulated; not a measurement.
{"formula": "ZnMn10N8", "space_group": "C2/m", "property": "orbital make-up of the electronic states", "method": {"name": "r²SCAN, with Löwdin's projections of the states", "program": "our DFT code", "known_error": "In our tests on 61 crystals, our DFT code and VASP agreed within 0.05 eV on a centre and 1 point on a share nine times in ten, but another choice of orbitals often changes a share by 10 to 60% of itself, and typically moves a centre by 0.1 eV, or by 0.3 for an early metal's d and 0.7 for a metal's p."}, "notes": ["Our DFT code projects the states on free atoms' orbitals, made orthogonal by Löwdin's method, and our own script averages over energy, so counts and shares are approximate.", "A shell's centre is the mean energy of the middle 80% of its filled states, over all its element's atoms, and its marks are the means around their 10% and 90% points. Its count includes its share of the bonds, so a formally empty shell has one too.", "What a shell has below the lowest energy that is counted, as in the 2s bands of N, O and F, is left out, so its count can be short.", "In our tests against measurement (in arXiv:1505.05245 and arXiv:2007.11150), r²SCAN put the d states of Zn and Cd 1.6 to 3.2 eV too high.", "Energies are from the Fermi level, and states are counted down to −12 eV, or −17 for Zn 3d. A shell may have gaps between its marks, so its centre is a mean and needn't be a level. Weight in a distant band can pull a mark far out, and the centre too.", "Densities of states are of both spins, and are converged to about 5%, except beside narrow peaks and in dips. Those at the Fermi level are averaged over about 0.1 eV, so beside a steep edge they take in its tail.", "The rest of the states lies in shells that aren't named, such as most elements' outer s, or in no orbital, as between the atoms. Most metals' empty p shells aren't projected on, so their neighbours' counts and shares take in part of that weight.", "The remaining notes are on the crystal's structure and ground state.", "r²SCAN can give a metal moments that are too large, or that the real one lacks, and can choose the wrong order.", "r²SCAN's large moments on Mn made several metals' volumes over 5% too large in our tests."], "structure": {"cell": {"a": 14.785, "b": 4.161, "c": 6.634, "beta": 106.56}, "sites": [["Zn", "2a", 0, 0, 0], ["Mn", "4i", 0.0936, 0, 0.458], ["Mn", "4i", 0.1821, 0, 0.9162], ["Mn", "4i", 0.2747, 0, 0.3565], ["Mn", "4i", 0.36, 0, 0.8105], ["Mn", "4i", 0.4556, 0, 0.2767], ["N", "4i", 0.0484, 0, 0.7207], ["N", "4i", 0.1392, 0, 0.1986], ["N", "4i", 0.3203, 0, 0.0803], ["N", "4i", 0.4041, 0, 0.5483]], "relaxed_in": "r²SCAN", "starting_structure": "a calculated one from the Alexandria database"}, "values": {"filled_shells": {"Zn 3d": {"electrons_per_atom": 9.9, "centre_eV": -7.91, "lower_mark_eV": -8.4, "upper_mark_eV": -6.4}, "Mn 3d": {"electrons_per_atom": 5.3, "centre_eV": -3.71, "lower_mark_eV": -6.5, "upper_mark_eV": -1.5}, "N 2p": {"electrons_per_atom": 4.4, "centre_eV": -5.36, "lower_mark_eV": -7.7, "upper_mark_eV": -2.1}}, "states_at_the_fermi_level_per_eV_per_atom": 0.35, "mean_states_per_eV_per_atom_in_ranges_from_the_fermi_level": {"−1.5 to 0 eV": 0.27, "−0.3 to 0 eV": 0.34, "0 to 0.3 eV": 0.4, "0 to 1.5 eV": 0.55}, "shares_at_the_fermi_level_percent": {"Mn 3d": 69, "N 2p": 18, "the rest": 13}, "states_at_the_fermi_level_per_eV_per_atom_of_its_element": {"Zn 3d": 0.014, "Mn 3d": 0.45, "N 2p": 0.15}}, "ground_state": {"method": "r²SCAN", "program": "our DFT code", "energy_above_hull_meV_per_atom": 75, "magnetic_order": "antiferromagnetic"}, "notes_on_the_results": {"notes": ["Within 1.5 eV of the Fermi level the density of states, per eV and atom and averaged over about 0.1 eV, is highest (1.05) at the upper end of that range. Within 1.5 eV of the Fermi level it is lowest (0.19) at −0.55 eV."]}, "run_times": {"this_property": ["Our DFT code, r²SCAN single point with density of states (38 atoms, 9×9×9 k-mesh, 17×17×17 k-mesh for the density of states, spin-polarised): 15 min on 32 vCPUs (Intel Xeon)."]}}